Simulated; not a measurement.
{"formula": "BaMg2FeH8", "space_group": "P-3m1", "property": "Seebeck coefficient against doping and temperature", "of": {"carriers": "electrons"}, "method": {"name": "Boltzmann equation at a constant relaxation time, on r²SCAN's bands with spin–orbit coupling", "program": "The DFT code and BoltzTraP2 26.3.1", "known_error": "In our only tests with gaps over 1 eV in r²SCAN, on three oxides and TiCoSb, whose gaps reach 2.2 eV, it fell short of all 14 measured coefficients, typically by a third."}, "notes": ["BoltzTraP2 interpolated the bands from 101 k-points that symmetry leaves distinct, and misses further points near the edges by about 1 meV.", "Each mass is that of one parabolic band with as many electrons and the same conductivity or Seebeck coefficient.", "The values without an axis are for grains of all orientations side by side.", "While one sign of carrier conducts, the coefficient depends on how the relaxation time changes with energy, and not on its length. The second set of values has scattering in proportion to the density of states, which in doped crystals missed measurements by more, nearly always falling short, and sometimes had the wrong sign.", "The highest power factor is sought among the dopings of 10¹⁷ to 10²¹ per cm³ that give the coefficient the carriers' own sign, and leave the Fermi level within 0.5 eV of the gap.", "Doping only moves the Fermi level in the static crystal's bands, which is crude at 10²¹ per cm³. Phonon drag and polarons are left out, and whether the crystal can be so doped or so heated isn't calculated.", "The remaining notes are on the crystal's structure and ground state.", "The gap in r²SCAN is typically 20 to 30% too narrow, by our tests."], "structure": {"cell": {"a": 4.533, "c": 6.911}, "sites": [["Ba", "1a", 0, 0, 0], ["Mg", "2d", "1/3", "2/3", 0.389], ["Fe", "1b", 0, 0, 0.5], ["H", "2d", "1/3", "2/3", 0.1125], ["H", "6i", 0.1598, 0.8402, 0.6353]], "relaxed_in": "r²SCAN", "starting_structure": "a calculated one from the Materials Project"}, "values": {"net_doping_per_cm3": [1e+18, 1e+19, 1e+20, 1e+21], "seebeck_coefficient_microvolt_per_K": {"300 K": [-560, -363, -176, -50], "600 K": [-650, -452, -258, -94], "900 K": [-701, -503, -306, -127]}, "seebeck_coefficient_with_scattering_by_density_of_states_microvolt_per_K": {"300 K": [-512, -316, -138, -33], "600 K": [-603, -405, -214, -63], "900 K": [-654, -456, -261, -91]}, "seebeck_coefficient_by_axis_microvolt_per_K": {"a": {"300 K": [-560, -362, -175, -50], "600 K": [-648, -450, -256, -91], "900 K": [-697, -499, -303, -121]}, "c": {"300 K": [-561, -364, -178, -51], "600 K": [-652, -454, -261, -98], "900 K": [-707, -509, -313, -137]}}, "conductivity_over_relaxation_time_1e18_per_ohm_m_s": {"300 K": [0.036, 0.36, 3.6, 35], "600 K": [0.035, 0.35, 3.5, 34], "900 K": [0.034, 0.34, 3.4, 33]}, "conductivity_over_relaxation_time_by_axis_1e18_per_ohm_m_s": {"a": {"300 K": [0.034, 0.34, 3.4, 32], "600 K": [0.033, 0.33, 3.3, 32], "900 K": [0.032, 0.32, 3.2, 30]}, "c": {"300 K": [0.039, 0.39, 3.9, 39], "600 K": [0.039, 0.39, 3.9, 39], "900 K": [0.039, 0.39, 3.9, 39]}}, "fermi_level_above_the_conduction_band_bottom_eV": {"300 K": [-0.1, -0.04, 0.03, 0.21], "600 K": [-0.26, -0.14, -0.01, 0.2], "900 K": [-0.44, -0.26, -0.07, 0.18]}, "conductivity_mass_in_electron_masses": {"300 K": [0.79, 0.79, 0.79, 0.82], "600 K": [0.8, 0.8, 0.8, 0.83], "900 K": [0.82, 0.82, 0.82, 0.85]}, "seebeck_mass_in_electron_masses": {"300 K": [1.7, 1.7, 1.7, 1.7], "600 K": [1.7, 1.7, 1.7, 1.7], "900 K": [1.7, 1.7, 1.7, 1.6]}, "highest_power_factor_over_relaxation_time_1e10_W_per_m_K2_s": {"300 K": 12, "600 K": 32, "900 K": 54}, "doping_at_that_power_factor_per_cm3": {"300 K": 2e+20, "600 K": 5e+20, "900 K": 7e+20}, "seebeck_coefficient_at_that_power_factor_microvolt_per_K": {"300 K": -128, "600 K": -136, "900 K": -149}, "gap_of_these_bands_eV": 1.92}, "ground_state": {"method": "r²SCAN", "program": "dft", "energy_above_hull_meV_per_atom": 0, "magnetic_order": "none"}, "notes_on_the_results": {"notes": ["The bands have a gap of 1.92 eV, against a gap of 1.92 eV without spin–orbit coupling.", "Within 0.3 eV of their bottom, the conduction bands have minima at M (3 valleys). Valleys with a barrier of under 15 meV between them count as one."]}, "run_times": {"this_property": ["r²SCAN+SOC single point with band energies, 2 runs (12 atoms, 100 k-points): 4 s (bands at 50 k-points) and 17 s (bands at 91 k-points) on 16 vCPUs.", "BoltzTraP2, band interpolation and Boltzmann transport (12 atoms, 5 bands, 101 irreducible k-points): 4 s on 4 vCPUs (AMD EPYC).", "BoltzTraP2, band interpolation and search for valleys (12 atoms, 5 bands, 101 irreducible k-points): 4 s on 4 vCPUs (AMD EPYC).", "Together these used 6.1 vCPU-minutes."]}}